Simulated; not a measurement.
{"formula": "HfS2", "space_group": "Fd-3m", "property": "point defect", "of": {"defect": "interstitial S"}, "method": {"name": "r²SCAN supercell at one k-point, searched from several starting structures in PBEsol, corrected for its size, and set against HSE06's band edges", "program": "VASP 6.6.1, with our DFT code for the band edges and the permittivity, and pydefect 0.10.1 for the correction"}, "notes": ["Charges from 0 to −2 were calculated, in a supercell of 48 atoms whose images lie 10.4 Å apart. There, at one mean-value k-point, away from Γ, VASP relaxed eleven defect structures with PBEsol, and then, with r²SCAN, the best at each charge that the defect held. A relaxation stops, often at its first step in the second functional, once it is predicted to gain under 4 meV more in the first or 8 meV in the second, and that gain is counted. One that runs out of steps may have up to 50 meV left. The size correction (after Kumagai and Oba) uses a static permittivity of 34.", "Only the nearest neighbours are listed, so longer bonds may be left out."], "caution": "Some of these results are doubtful; see the notes after them.", "values": {"host_band_gap_eV": 1.43, "stable_charges": [0], "further_charges_may_be_stable": true, "transition_levels": [], "formation_energy_with_fermi_level_at_valence_band_top_eV": {"0": 1.11}, "formation_energy_with_fermi_level_in_mid_gap_eV": 1.11, "growth_for_these_energies": {"favours_the_defect": "most", "chemical_potentials_from_elements_at_0_K_eV": {"S": -0.1}, "in_equilibrium_with": ["solid HfS₃ from the Materials Project"]}, "opposite_growth": {"chemical_potentials_from_elements_at_0_K_eV": {"S": -1.92}, "in_equilibrium_with": ["solid Hf₅S₈ (structure by analogy)"], "adds_to_formation_energy_eV": 1.82}}, "structure": {"origin_choice": 2, "cell": {"a": 10.359}, "sites": [["Hf", "16c", 0, 0, 0], ["S", "32e", 0.246, 0.246, 0.246]], "relaxed_in": "r²SCAN", "starting_structure": "a calculated one from the Alexandria database"}, "ground_state": {"method": "r²SCAN", "program": "our DFT code", "energy_above_hull_meV_per_atom": 9, "magnetic_order": "none"}, "notes_on_the_results": {"notes": ["Aligned by the mean electrostatic potential, HSE06's valence-band top lies 0.30 eV below r²SCAN's, and its conduction-band bottom 0.16 eV above r²SCAN's, whose gap is 0.98 eV with the supercell's settings. These values leave out spin–orbit coupling, which narrows the ground state's gap by 0.05 eV. Unless it is said below, a deep level stays put while those edges move, so its depth changes by that edge's shift.", "The defect is neutral at every Fermi level, with no level in the gap.", "At a charge of 0, it has 1 S at 2.07 Å, and one S atom has moved 1.1 Å away from it.", "From its element at 0 K, whatever else that would form, it costs 0.10 eV less.", "No run was made at a positive charge, since the search stops where PBEsol shows no level of the defect's own for more holes, so such a state isn't ruled out.", "With the Fermi level at the valence-band top, the formation energy is 8.17 eV at a charge of −2. By these runs that charge is never stable, and in a larger cell the defect may not keep it.", "The remaining notes are on the crystal's structure and ground state.", "The crystal lies 9 meV per atom above another structure of this formula, one from the Materials Project in space group P-3m1.", "At its size, the gap in r²SCAN is typically 20 to 40% too narrow, by our tests, and can be under half the real one."], "on_the_method": {"known_error": "This sort of defect wasn't checked systematically, but donors' levels deeper than 0.1 eV were 0.4 eV from measured ones on average, and anion vacancies' 0.6 eV; formation energies were 0.5 eV off for Schottky and Frenkel pairs, nearly all in halides, and a like calculation of neutral oxygen vacancies was 0.8 eV off."}}, "run_times": {"this_property": ["Our DFT code, HSE06 single point (12 atoms, 4×4×4 k-mesh): 33 s on 16 vCPUs (AMD EPYC).", "Our DFT code, r²SCAN single point with band energies (12 atoms, 4×4×4 k-mesh, bands at 4 k-points): 11 s on 4 vCPUs (AMD EPYC).", "Our DFT code, r²SCAN DFPT Γ-point phonons, permittivity and Born charges with their ground state (12 atoms, 5×5×5 k-mesh, further k-points of its own for the field's response): 56 s on 16 vCPUs (AMD EPYC).", "pydefect, finite-size charge corrections, 6 runs: 2 to 3 s each on 4 vCPUs (AMD EPYC), summing to 13 s.", "Its runs, timed or not, include those on the perfect crystal, and any on an element, but not those behind its hull of competing phases."]}}